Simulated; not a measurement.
{"formula": "W3Mo", "space_group": "P2/m", "property": "surface energy and work function", "of": {"face": "(0 1 1)", "terminations": ["W, with W at 0.85 Å and W at 1.69 Å beneath it as cut", "Mo, with W at 0.85 Å beneath it as cut"]}, "method": {"name": "r²SCAN on a slab", "program": "dft", "known_error": "In our r²SCAN tests, work functions were 0.2 eV too low on average and up to 0.7 (37 faces of 16 crystals), and five elements' mean surface energies within 21% of measurement; compounds' are untested."}, "notes": ["The surface stress is rough: in our test on one face of a metal, it went from 0.8 to 1.9 N/m with the mesh and the thickness.", "The cut breaks 32.0 W–Mo (2.74 to 3.17 Å) and 32.0 W–W (2.74 to 3.17 Å) bonds per nm², for the two new faces together.", "The slab's two sides differ, so its energy and stress are their means, and any pair of numbers is in the order of the terminations.", "The slab is bare and stoichiometric. A learned potential (PET-OMat) chose its cut and starting positions, from which r²SCAN relaxed it, with its middle held. A reconstruction may have been missed, and no other thickness was tried.", "The values leave out spin–orbit coupling."], "values": {"mean_surface_energy_J_per_m2": 3.65, "work_function_eV": [4.45, 4.24], "mean_tensile_surface_stress_averaged_over_directions_N_per_m": 3.3, "outer_atoms_move_out_from_slab_middle_A": [{"W": -0.19}, {"Mo": -0.18}]}, "structure": {"cell": {"a": 2.741, "b": 4.474, "c": 5.249, "beta": 100.05}, "sites": [["W", "1a", 0, 0, 0], ["W", "2n", 0.2518, 0.5, 0.7501], ["Mo", "1g", 0.5, 0, 0.5]], "relaxed_in": "r²SCAN", "starting_structure": "a calculated one from the Alexandria database", "slab": {"atoms": 20, "thickness_A": 16.9, "surface_cell": {"a": 2.74, "b": 6.9, "gamma": 82.4}}}, "ground_state": {"method": "r²SCAN", "program": "dft", "energy_above_hull_meV_per_atom": 5, "magnetic_order": "none"}, "notes_on_the_results": {"notes": ["Another cut of this face gives 3.62 J/m²."]}, "run_times": {"this_property": ["The learned potential PET-OMat, first guess at the structure, which DFT may not use (4 atoms): 10 s on 4 vCPUs (AMD EPYC).", "The learned potential PET-OMat, screening and relaxations of candidate slabs, 4 runs (at most 112 atoms): from 19 s (1 face) to 77 s (14 faces) on 16 vCPUs, summing to 2.6 min.", "r²SCAN relaxation in a fixed cell, 5 runs (cell with vacuum): from 22 s (12 atoms, 126 k-points, 5 steps) to 88 s (40 atoms, 42 k-points, 5 steps) on 16 vCPUs, summing to 4.2 min.", "r²SCAN single point, 10 runs: from 9 s (4 atoms, 3,300 k-points) to 78 s (40 atoms, 80 k-points, cell with vacuum) on 16 vCPUs (AMD EPYC), summing to 5.0 min.", "Together these used 3.2 vCPU-hours.", "These runs were for 5 cuts of its faces together."]}}